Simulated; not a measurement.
{"formula": "Ti3Co2In", "space_group": "P4/mmm", "property": "relaxed structure and formation energy", "method": {"name": "r²SCAN", "program": "dft", "known_error": "On magnetic metals in our tests, it missed measured formation enthalpies by 0.08 eV per atom and volumes by 2% on average. Its competing phases and elements may have used any of our builds. Put on one zero, their energies agreed within 0.13 meV per atom in nine of ten, but about one magnetic run in fifty ended in another state."}, "notes": ["The hull is built from a list of measured and predicted phases of these elements, in the same method. Most of those were relaxed by a learned potential and then loosely by DFT, which in a few left the potential's cell as it was.", "In our tests the cohesive energies of 22 transition metals missed by 0.4 eV per atom on average, and a compound carries its elements' errors in proportion.", "The states at the Fermi level are averaged over about 0.1 eV.", "A label such as Ti1 counts that element's sites, in the structure's order.", "The formation energy is relative to ω-Ti (lower in r²SCAN than its usual form), ferromagnetic fcc Co (lower in r²SCAN than its usual form) and tetragonal In.", "Our list of phases has no other structure of this formula, so none was compared.", "r²SCAN puts the magnetic metals Cr, Fe and Co too low in energy beside many of their compounds, so one that has been made can seem unstable, most of all where that element is among its competing phases. In our tests, the formation energies of CoSb, Co₂P, Zr₂Co, HfCo₂, FeGe, FeSi and Cr₃Si lay about 0.1 to 0.2 eV per atom above measured ones, but those of Pt's alloys with Cr or Fe (CrPt₃, FePt, FePt₃ and Fe₃Pt) lay about as far below.", "r²SCAN can give a metal moments that are too large, or that the real one lacks, and can choose the wrong order."], "caution": "Some of these results are doubtful; see the notes after them.", "values": {"formation_energy_eV_per_atom": -0.318, "energy_above_hull_meV_per_atom": 42, "cohesive_energy_eV_per_atom": 4.64, "band_gap_eV": 0.0, "states_at_fermi_level_per_eV_per_atom": 0.51, "unenhanced_sommerfeld_coefficient_mJ_per_K2_per_mol_of_atoms": 1.19, "density_g_per_cm3": 6.83, "volume_Å3_per_atom": 15.24, "magnetic_order": "antiferromagnetic", "kind_of_order_is_decided_in_this_method": false, "net_moment_μB_per_formula_unit": 0.0, "dimensions_of_bonding": 3, "is_polar": false, "nearest_neighbours_Å": {"Ti–Co": 2.55, "In–In": 2.94}, "neighbours": {"Ti1": "8 Co at 2.55 Å and 6 Ti (4 at 2.94 and 2 at 3.05 Å)", "Ti2": "4 Co at 2.61 Å, 5 Ti (4 at 2.94 and 1 at 3.05 Å) and 4 In at 3.05 Å", "Co": "8 Ti (4 at 2.55 and 4 at 2.61 Å) and 5 Co (4 at 2.94 and 1 at 2.95 Å)", "In": "4 In at 2.94 Å and 8 Ti at 3.05 Å [cuboctahedron]"}, "shortest_distances_of_other_pairs_Å": {"Co–In": 3.81}, "lowest_mixture_of_other_formulas": [{"formula": "TiCo", "space_group": "Pm-3m", "share_of_atoms": 0.667, "formation_energy_eV_per_atom": -0.408, "structure_is_from": "the Materials Project"}, {"formula": "TiIn", "space_group": "P4/mmm", "share_of_atoms": 0.333, "formation_energy_eV_per_atom": -0.263, "structure_is_from": "the Materials Project"}], "energy_above_that_mixture_meV_per_atom": 42}, "structure": {"cell": {"a": 2.941, "c": 10.574}, "sites": [["Ti", "1a", 0, 0, 0], ["Ti", "2g", 0, 0, 0.2884], ["Co", "2h", 0.5, 0.5, 0.1393], ["In", "1d", 0.5, 0.5, 0.5]], "relaxed_in": "r²SCAN", "before_relaxation": {"source": "a guess, made by putting other elements into a known structure and scaling its cell", "space_group": "P4/mmm", "cell": {"a": 3.053, "c": 9.69}, "sites": [["Ti", "1a", 0, 0, 0], ["Ti", "2g", 0, 0, 0.2903], ["Co", "2h", 0.5, 0.5, 0.1576], ["In", "1d", 0.5, 0.5, 0.5]]}}, "notes_on_the_results": {"notes": ["DFT reaches this structure both by itself and after a learned potential has taken the relaxation's first steps. No distortion of lower symmetry was looked for, except any that an order of spins or orbitals brings, so the crystal may be unstable against one.", "The magnetic order is undecided, since the lowest states are too close to rank with confidence."]}, "run_times": {"relaxation_and_ground_state": ["The learned potential PET-OMat, first guess at the structure, which DFT may not use (6 atoms): 9 s on 4 vCPUs (AMD EPYC).", "r²SCAN single point, 2 runs (6 atoms, spin-polarised): 15 s (128 k-points) and 21 s (484 k-points, light settings) on 4 vCPUs (AMD EPYC).", "r²SCAN relaxation, 3 runs (spin-polarised): from 12 s (6 atoms, 400 k-points, 7 steps) to 30 s (12 atoms, 200 k-points, 5 steps) on 16 vCPUs (AMD EPYC), summing to 69 s.", "r²SCAN relaxation, 2 runs (6 atoms, 243 k-points, spin-polarised): 15 s (2 steps) and 32 s (10 steps) on 4 vCPUs (AMD EPYC).", "r²SCAN single point, 20 runs: from 9 s (6 atoms, 128 k-points, spin-polarised) to 39 s (12 atoms, 242 k-points, spin-polarised, light settings) on 4 vCPUs (AMD EPYC), summing to 7.3 min.", "r²SCAN single point, 8 runs (spin-polarised): from 11 s (12 atoms, 256 k-points, light settings) to 32 s (24 atoms, 128 k-points, light settings) on 16 vCPUs (AMD EPYC), summing to 2.4 min.", "r²SCAN single point with band energies (12 atoms, 576 k-points, bands at 147 k-points, spin-polarised): 25 s on 16 vCPUs (AMD EPYC).", "Together these used 99 vCPU-minutes."]}}